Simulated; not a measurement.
{"material": "amorphous Hf₇₆Si₁₇Al₇ oxynitride with 50% N", "nominal_atomic_percent": {"Al": 2.72, "Hf": 29.55, "N": 30.56, "O": 30.56, "Si": 6.61}, "how_its_cells_were_made": "The learned potential PET-MAD-S 1.6 cooled 6 melts of about 98 atoms (starting temperature 4400 to 4500 K) at 97 to 99 K/ps, with its pressure corrected to DFT's, to 45% of their starting temperature, and then to 300 K in a few ps. VASP, in r²SCAN+rVV10 without spin, then relaxed each glass's atoms and volume at 0 K. Springs kept the hot anions from pairing. So fast a quench leaves more disorder than a real glass has, and the composition may really crystallise or unmix.", "cell": "Number 1 of 6. One cell's values scatter about the glass's.", "atoms_in_the_cell": {"Al": 2, "Hf": 29, "N": 30, "O": 30, "Si": 7}, "structure": {"method": "A learned potential's quench, last relaxed in r²SCAN+rVV10 by our DFT code.", "cubic_cell_side_angstrom": 10.706, "positions_angstrom": {"Al": [[0.24, 2.84, 8.31], [8.91, 6.57, 4.25]], "Hf": [[4.57, 2.18, 0.96], [1.94, 0.73, 0.14], [5.73, 1.01, 8.54], [8.95, 1.49, 6.8], [5.41, 4.99, 2.7], [4.05, 8.78, 1.85], [0.66, 4.18, 0.4], [1.39, 6.66, 2.89], [6.01, 8.23, 10.06], [3.48, 9.19, 8.38], [5.91, 4.97, 9.8], [8.87, 9.77, 4.81], [2.11, 1.69, 6.23], [8.27, 3.38, 0.37], [0.23, 4.48, 5.78], [7.2, 10.3, 1.22], [2.4, 3.21, 3.5], [10.63, 1.43, 3.4], [7.2, 1.59, 3.64], [4.95, 10.35, 5.53], [4.22, 7.15, 4.57], [8.5, 6.59, 1.35], [1.99, 9.79, 4.4], [2.54, 6.55, 9.87], [3.37, 3.4, 8.64], [0.23, 9.97, 7.9], [7.11, 8.42, 6.99], [10.24, 9.28, 2.12], [5.3, 3.4, 5.68]], "N": [[2.6, 2.54, 10.47], [5.37, 9.69, 7.58], [8.35, 10.31, 2.88], [9.55, 3.54, 7.25], [4.13, 9.2, 4.02], [0.13, 0.45, 1.24], [0.39, 6.3, 6.76], [3.84, 8.3, 10.23], [10.34, 2.55, 10.07], [10.7, 10.07, 3.96], [0.31, 1.19, 7.31], [2.05, 1.04, 3.92], [9.51, 4.95, 0.78], [10.53, 8.04, 9.0], [4.11, 6.75, 2.61], [8.79, 8.64, 0.64], [10.07, 7.24, 2.88], [4.01, 3.51, 2.32], [4.86, 4.47, 7.48], [6.04, 6.75, 8.51], [7.58, 3.96, 9.25], [9.35, 4.84, 4.64], [1.76, 3.42, 7.43], [5.93, 8.76, 1.39], [2.68, 7.48, 7.78], [8.88, 1.28, 4.86], [6.68, 3.54, 4.1], [7.55, 5.82, 3.01], [9.7, 10.5, 9.47], [0.89, 5.4, 9.36]], "O": [[8.29, 1.31, 0.44], [7.81, 8.63, 8.9], [4.77, 5.14, 4.66], [5.21, 2.59, 9.75], [1.99, 10.38, 9.09], [3.41, 2.98, 5.26], [2.24, 7.37, 4.95], [6.79, 9.65, 5.33], [8.99, 6.0, 8.33], [3.82, 5.09, 9.93], [6.22, 10.47, 10.03], [0.86, 3.01, 2.17], [4.0, 1.67, 7.58], [5.59, 1.4, 4.93], [1.75, 8.69, 2.41], [6.7, 6.46, 0.29], [0.86, 8.93, 6.23], [8.95, 10.05, 6.9], [6.31, 3.94, 0.98], [2.93, 10.42, 6.24], [1.74, 5.93, 1.1], [7.02, 1.75, 7.32], [6.07, 1.15, 1.98], [8.62, 2.95, 2.63], [5.73, 7.08, 6.02], [1.56, 5.02, 4.08], [7.22, 5.0, 6.68], [3.57, 0.27, 1.14], [8.5, 7.78, 5.46], [0.65, 2.68, 4.93]], "Si": [[8.34, 4.57, 7.86], [9.23, 8.87, 9.72], [9.82, 1.0, 10.63], [10.56, 6.41, 8.41], [8.15, 4.27, 3.62], [1.55, 7.45, 6.5], [5.82, 5.82, 7.14]]}}, "density": {"method": "The volume that VASP's r²SCAN+rVV10 gave after the learned potential's quench.", "known_error": "It was 4% from the measured density (root mean square) in 45 oxide glasses and dense films.", "g_per_cm3": 8.56}, "thermal_conductivity": {"method": "Calculated by the harmonic theory of Allen and Feldman, in r²SCAN+rVV10 without spin, by our plane-wave PAW DFT code. That relaxed the cell's atoms again at its volume, to 0.003 eV/Å, and found its force constants by perturbation theory, at 500 eV and Γ. They were interpolated to 4×4×4 wavevectors, with the long-ranged forces of the Born charges. A mode's diffusivity sums its couplings to the others by the heat flux, and we gave that sum's delta function a Gaussian's standard deviation of 1.3 meV, which is four spacings of the lower half of the modes. The modes have Bose–Einstein statistics, and the structure is frozen at every temperature. Anharmonicity, the long free paths of sound waves, any electrons' heat and a film's interfaces are left out.", "known_error": "It usually reads low, and it failed its check on films. For about 55 bulk oxide glasses at room temperature, it gave a median 0.8 of the measured value, and 0.65 to 1.1 for eight in ten. About a quarter of those were measured as diffusivities, which we multiplied by our own heat capacities. For 19 oxide and nitride films the median was 0.8 too, but that range was 0.5 to 1.6, and it predicted the changes between one laboratory's films no better than assuming none. In–Zn and In–Ga–Zn oxides read 0.45 to 0.75, and no oxide of Hf or Zr could be checked. Other temperatures are nearly unchecked, and the cold values can be much lower still, as Si₃N₄'s was at 100 K.", "at_300_k_w_per_m_k": 0.764, "along_x_y_and_z_at_300_k_w_per_m_k": [0.77, 0.781, 0.742], "by_temperature_w_per_m_k": {"100 K": 0.369, "150 K": 0.509, "200 K": 0.619, "250 K": 0.702, "300 K": 0.764, "400 K": 0.845, "500 K": 0.891, "600 K": 0.919}}, "dielectric_response": {"method": "Perturbation theory in r²SCAN+rVV10 by our DFT code, on a shifted 2×2×2 mesh, with the ions' part from the harmonic modes at Γ. One soft mode can dominate that part in a cell.", "known_error": "These weren't themselves checked against measurements. In 356 oxide cells both constants were a median 2% above those of a method in VASP, whose static constant erred by about 25% against measured oxides. That one was 1.6 to 1.8 times too high for five of nine films with much La or Zr, and only 0.4 to 0.6 of the four highest measured constants, those of Nb₂O₅, SrTa₂O₆, LaLuO₃ and a bismuth borate.", "electronic_dielectric_constant": 5.37, "static_dielectric_constant": 23.2, "mean_born_charges_e": {"Al": 2.78, "Hf": 4.88, "N": -3.1, "O": -2.6, "Si": 3.46}}, "run_times": ["r²SCAN+rVV10 relaxation, perturbation theory with a field and Allen–Feldman sums in our DFT code (98 atoms): 749 s on 16 vCPUs (AMD EPYC)."]}